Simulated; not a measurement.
{"formula": "Li2MnSnS4", "space_group": "Pna2_1", "property": "Bader charges", "method": {"name": "r²SCAN, with Bader's analysis of the density", "program": "our DFT code", "known_error": "In our tests on over 100 crystals, our DFT code's and VASP's mean charges of an element differed by 0.01 e in the median, and by about 0.3 e at most, in perchlorates, where our DFT code's match a calculation with all the electrons."}, "notes": ["A Bader charge is not an oxidation state: in a salt it's usually smaller, and in an alloy it also counts how the atoms share the space.", "Our own script averages the atoms' charges, and gives any maximum of the density on a bond between two like atoms of a non-metal or metalloid to those atoms.", "The values leave out spin–orbit coupling.", "The remaining notes are on the crystal's structure and ground state.", "r²SCAN can choose the wrong magnetic order, or give one to a crystal that really has none."], "caution": "The crystal's structure or ground state is in some doubt; see the notes after the results.", "values": {"mean_charges_e": {"Li": 0.89, "Mn": 1.24, "Sn": 1.62, "S": -1.16}, "mean_basin_volumes_Å3": {"Li": 3.7, "Mn": 14.3, "Sn": 18.3, "S": 34.2}}, "structure": {"cell": {"a": 13.689, "b": 8.01, "c": 6.45}, "sites": [["Li", "4a", 0.0803, 0.2467, 0], ["Li", "4a", 0.1648, 0.9977, 0.4978], ["Mn", "4a", 0.1657, 0.4935, 0.4969], ["Sn", "4a", 0.0852, 0.7441, 0.9961], ["S", "4a", 0.0804, 0.2478, 0.6189], ["S", "4a", 0.0887, 0.7439, 0.6226], ["S", "4a", 0.1669, 0.4983, 0.1215], ["S", "4a", 0.1668, 0.9916, 0.1184]], "relaxed_in": "r²SCAN", "starting_structure": "a calculated one from the Materials Project"}, "ground_state": {"method": "r²SCAN", "program": "our DFT code", "energy_above_hull_meV_per_atom": 0, "magnetic_order": "antiferromagnetic"}, "notes_on_the_results": {"notes": ["The remaining notes are on the crystal's structure and ground state.", "Without a U, the gap in r²SCAN of a compound with moments on an open d shell can be several times too narrow."]}, "run_times": {"this_property": ["Our DFT code, r²SCAN single point with Bader charges (32 atoms, 60 k-points, spin-polarised): 1.7 min on 16 vCPUs (AMD EPYC)."]}}